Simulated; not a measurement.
{"formula": "SrCuTe2Se4", "space_group": "I-42m", "property": "relaxed structure and formation energy", "method": {"name": "r²SCAN+rVV10", "program": "dft"}, "notes": ["A learned potential took the relaxation's first steps, and DFT finished it. No distortion of lower symmetry was looked for, except any that an order of spins or orbitals brings, so the crystal may be unstable against one.", "The values with spin–orbit coupling rest on a further run, with no atom moved. All the others leave it out.", "The hull is built from a list of measured and predicted phases of these elements, in the same method. Most of those were relaxed by a learned potential and then loosely by DFT, which in a few left the potential's cell as it was.", "In our tests the cohesive energies of 22 transition metals missed by 0.4 eV per atom on average, and a compound carries its elements' errors in proportion.", "The states at the Fermi level are averaged over about 0.1 eV.", "Our list of phases has no other structure of this formula, so none was compared."], "values": {"formation_energy_eV_per_atom": -0.58, "energy_above_hull_meV_per_atom": 88, "cohesive_energy_eV_per_atom": 3.32, "band_gap_eV": 0.0, "states_at_fermi_level_per_eV_per_atom": 0.42, "unenhanced_sommerfeld_coefficient_mJ_per_K2_per_mol_of_atoms": 0.99, "density_g_per_cm3": 5.76, "volume_Å3_per_atom": 26.04, "magnetic_order": "none", "formation_energy_with_spin_orbit_eV_per_atom": -0.581, "band_gap_with_spin_orbit_eV": 0.0, "states_at_fermi_level_with_spin_orbit_per_eV_per_atom": 0.38, "dimensions_of_bonding": 3, "is_polar": false, "nearest_neighbours_Å": {"Cu–Se": 2.41, "Te–Se": 2.76, "Sr–Se": 3.29}, "neighbours": {"Sr": "8 Se (4 at 3.29 and 4 at 3.41 Å) [SrSe₈ triangular dodecahedron]", "Cu": "4 Se at 2.41 Å [CuSe₄ tetrahedron, angles 105 to 118°]", "Te": "4 Se at 2.76 Å", "Se": "1 Cu at 2.41 Å, 2 Te at 2.76 Å and 2 Sr at 3.29 and 3.41 Å"}, "shortest_distances_of_other_pairs_Å": {"Sr–Cu": 3.79}, "lowest_mixture_of_other_formulas": [{"formula": "SrTeSe3", "space_group": "P2_12_12_1", "share_of_atoms": 0.625, "formation_energy_eV_per_atom": -0.992, "structure_is_by_analogy": true}, {"formula": "CuSe", "space_group": "P-3m1", "share_of_atoms": 0.25, "formation_energy_eV_per_atom": -0.189, "structure_is_from": "our own calculations"}, {"formula": "Te", "share_of_atoms": 0.125}], "energy_above_that_mixture_meV_per_atom": 88}, "structure": {"cell": {"a": 7.414, "c": 7.58}, "sites": [["Sr", "2a", 0, 0, 0], ["Cu", "2b", 0, 0, 0.5], ["Te", "4d", 0, 0.5, 0.25], ["Se", "8i", 0.1974, 0.1974, 0.3368]], "relaxed_in": "r²SCAN+rVV10", "before_relaxation": {"source": "a calculated one from the Alexandria database", "space_group": "I-42m", "cell": {"a": 7.495, "c": 7.704}, "sites": [["Sr", "2a", 0, 0, 0], ["Cu", "2b", 0, 0, 0.5], ["Te", "4d", 0, 0.5, 0.25], ["Se", "8i", 0.197, 0.197, 0.3372]]}}, "notes_on_the_results": {"notes": ["Through its 8 Se, Sr shares edges with 2 Cu and 8 Te, and corners with 8 Sr and 4 Cu. Through its 4 Se, Cu shares edges with 2 Sr, and corners with 4 Sr and 8 Te. Through its 4 Se, Te shares edges with 4 Sr, and corners with 4 Cu and 4 Te (Te–Se–Te 144°).", "The formation energy is relative to fcc Sr (ferromagnetic in r²SCAN+rVV10, unlike the real metal; the moments lower that metal by about 8 meV per Sr atom), fcc Cu, trigonal Te and trigonal Se.", "No lower state came from starting with parallel spins. The first, coarse run had moments, which died in the relaxation."], "on_the_method": {"known_error": "On compounds with a large volume per atom in our tests, it missed measured formation enthalpies by 0.06 eV per atom and volumes by 1.7% on average. Its competing phases and elements may have used any of our builds. Put on one zero, their energies agreed within 0.13 meV per atom in nine of ten, but about one magnetic run in fifty ended in another state."}}, "run_times": {"relaxation_and_ground_state": ["The learned potential PET-MAD, first guess at the structure, which DFT may not use (8 atoms): 14 s on 4 vCPUs (Intel Xeon).", "r²SCAN+rVV10 single point, 5 runs (8 atoms): from 14 s (45 k-points, spin-polarised) to 38 s (8×8×8 k-mesh) on 4 vCPUs, summing to 1.9 min.", "r²SCAN+rVV10 relaxation, 3 runs (8 atoms): from 17 s (8×8×8 k-mesh, 6 steps) to 31 s (192 k-points, spin-polarised, 8 steps) on 16 vCPUs (AMD EPYC), summing to 68 s.", "r²SCAN+rVV10 single point with band energies (8 atoms, 6×6×6 k-mesh, bands at 106 k-points): 11 s on 16 vCPUs (AMD EPYC).", "r²SCAN+rVV10 single point with density of states (8 atoms, 5×5×5 k-mesh, 10×10×10 k-mesh for the density of states): 10 s on 16 vCPUs (AMD EPYC).", "r²SCAN+rVV10+SOC single point with density of states (8 atoms, 5×5×5 k-mesh, 10×10×10 k-mesh for the density of states): 26 s on 16 vCPUs (AMD EPYC).", "Together these used 39 vCPU-minutes."]}}